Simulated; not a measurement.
{"formula": "KFe4(PO4)3", "space_group": "P2_1/c", "property": "refractive index and optical absorption", "method": {"name": "r²SCAN+U by independent particles, moved to HSE06's gap, without excitons, local fields, phonons or spin–orbit coupling", "program": "dft", "known_error": "We have no test on magnets, and in our tests on 54 other crystals with direct gaps over 1.2 eV, it missed the refractive index measured below the gap by 3% on average."}, "notes": ["In a magnet one shift for all transitions is crude, and those within an ion's own shell, which colour many such crystals, are missing.", "The onsets share the error of HSE06's gap. In our tests on 44 magnetic insulators of 3d metals, HSE06 missed the measured gap, mostly an edge of absorption, by 0.7 eV on average, and was usually too wide.", "The remaining notes are on the crystal's structure and ground state.", "In our tests on oxides, the gap in r²SCAN with a U missed measured ones by 0.5 eV on average, and was about as often too wide as too narrow.", "r²SCAN+U can choose the wrong magnetic order, or give one to a crystal that really has none.", "With a U, an order of the d orbitals can distort a crystal far more than it really does."], "caution": "The crystal's structure or ground state is in some doubt; see the notes after the results.", "structure": {"cell": {"a": 6.25, "b": 9.828, "c": 17.742, "beta": 110.33}, "sites": [["K", "4e", 0.049, 0.2052, 0.0348], ["Fe", "4e", 0.0495, 0.2461, 0.2963], ["Fe", "4e", 0.3469, 0.5183, 0.36], ["Fe", "4e", 0.4108, 0.5381, 0.9059], ["Fe", "4e", 0.4459, 0.7485, 0.199], ["P", "4e", 0.1578, 0.0455, 0.6662], ["P", "4e", 0.2245, 0.0381, 0.215], ["P", "4e", 0.4695, 0.214, 0.9634], ["O", "4e", 0.0152, 0.5943, 0.3275], ["O", "4e", 0.0844, 0.5904, 0.8805], ["O", "4e", 0.1696, 0.6108, 0.182], ["O", "4e", 0.2258, 0.6176, 0.7226], ["O", "4e", 0.2307, 0.1593, 0.9089], ["O", "4e", 0.2419, 0.1191, 0.7511], ["O", "4e", 0.3067, 0.1008, 0.302], ["O", "4e", 0.3159, 0.0861, 0.6217], ["O", "4e", 0.371, 0.685, 0.5852], ["O", "4e", 0.3946, 0.0905, 0.1768], ["O", "4e", 0.4486, 0.6431, 0.4564], ["O", "4e", 0.4553, 0.1322, 0.4783]], "relaxed_in": "r²SCAN+U (U = 2.5 eV on Fe)", "starting_structure": "a calculated one from the Materials Project"}, "values": {"refractive_index_at_long_wavelengths": 1.69, "electronic_permittivity": 2.85, "refractive_index_at_589_nm": 1.71, "refractive_index_at_589_nm_by_polarisation": {"nearly perpendicular to the ab plane": 1.7, "along b": 1.71, "at 7° from a": 1.72}, "birefringence_at_long_wavelengths": 0.014, "birefringence_at_589_nm": 0.016, "abbe_number": 46, "onset_of_direct_absorption_at_1_per_μm_eV": 3.78, "onset_above_band_gap_eV": 0.39, "onset_of_direct_absorption_at_10_per_μm_eV": 6.11, "direct_absorption_at_589_nm_per_μm": 0, "efficiency_of_an_ideal_solar_cell_0.5_μm_thick_by_direct_absorption_percent": 0.3}, "ground_state": {"method": "r²SCAN+U", "program": "dft", "energy_above_hull_meV_per_atom": 3, "magnetic_order": "ferrimagnetic", "kind_of_order_is_decided_in_this_method": false}, "notes_on_the_results": {"notes": ["Every transition is moved up by 0.63 eV, which makes the least direct gap 3.56 eV, as in HSE06. The band gap in HSE06 is 3.39 eV, and without a phonon or the flip of a spin nothing is absorbed between the two.", "The transition across r²SCAN+U's least direct gap, at Γ, is forbidden or nearly so: its Kane energy 2|p|²/m is under 0.01 eV. The first transition at that point whose mean Kane energy is 1 eV or more lies 2.90 eV higher.", "Some polarisation reaches 1 per μm at 3.76 eV, and at 3.92 eV all of them do, a spread of 0.15 eV. The first polarisation lies along b and the last perpendicular to the ab plane, 90° apart. In between, the strongest absorption falls back to 0.65 per μm, at 3.86 eV.", "Up to 11 eV, the mean ε₂, smoothed by 0.1 eV, has a peak of 0.19 at 4.4 eV.", "The remaining notes are on the crystal's structure and ground state.", "The crystal's relaxation began in space group Pnnm with 80 atoms in the primitive cell, and didn't keep that symmetry.", "The magnetic order is undecided, since the lowest states are too close to rank with confidence."]}, "run_times": {"this_property": ["HSE06 single point with band energies (80 atoms, 6 k-points, bands at 1 k-point, spin-polarised): 3.8 min on 32 vCPUs (Intel Xeon).", "r²SCAN+U single point with independent-particle optics (80 atoms, 40 k-points, 20-point k-mesh for the optics, 640 bands, k·p interpolation between the k-points, spin-polarised): 5.4 min on 16 vCPUs (AMD EPYC).", "r²SCAN+U single point with independent-particle optics (80 atoms, 40 k-points, 1 k-point for the optics, 200 empty bands, spin-polarised): 15 min on 16 vCPUs (AMD EPYC).", "Together these used 7.5 vCPU-hours."]}}